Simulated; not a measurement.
{"formula": "AgSO3F", "space_group": "P2_1", "property": "point defect", "of": {"defect": "interstitial F"}, "method": {"name": "r²SCAN supercell at one k-point, searched from several starting structures in PBEsol, corrected for its size, and set against HSE06's band edges", "program": "VASP 6.6.1, with our DFT code for the band edges and the permittivity, and pydefect 0.10.1 for the correction", "known_error": "This sort of defect wasn't checked systematically, but donors' levels deeper than 0.1 eV were 0.4 eV from measured ones on average, and anion vacancies' 0.6 eV, and localised holes were up to 0.8 eV too deep; formation energies were 0.5 eV off for Schottky and Frenkel pairs, nearly all in halides, and a like calculation of neutral oxygen vacancies was 0.8 eV off."}, "notes": ["Charges from +1 to −1 were calculated, in a supercell of 72 atoms whose images lie 9.7 Å apart. There, at one mean-value k-point, away from Γ, VASP relaxed nine defect structures with PBEsol, and then, with r²SCAN, the best at each charge that the defect held. A relaxation stops, often at its first step in the second functional, once it is predicted to gain under 4 meV more in the first or 8 meV in the second, and that gain is counted. One that runs out of steps may have up to 50 meV left. The size correction (after Kumagai and Oba) uses a static permittivity of 5.6 to 6.3 by axis.", "Only its likeliest places were calculated, so a lower one may have been missed. Only the nearest neighbours are listed, so longer bonds may be left out. HSE06 often makes so wide a gap too narrow, by a few tenths of an eV or, in the widest, by over 2 eV, so levels may lie further from one edge or both than is given, and one just inside the true gap may be missed. The edges' error also passes into the formation energies of charged states, and of those with a shallow or localised carrier.", "The remaining notes are on the crystal's structure and ground state.", "r²SCAN puts Cu's and Ag's filled d levels too high, so such a compound's gap is typically 0.8 to 1.5 eV too narrow, and can close."], "caution": "Some of these results are doubtful; see the notes after them.", "structure": {"cell": {"a": 5.402, "b": 8.205, "c": 7.57, "beta": 94.94}, "sites": [["Ag", "2a", 0.2074, 0, 0.1942], ["Ag", "2a", 0.2076, 0.5253, 0.2227], ["S", "2a", 0.2742, 0.2844, 0.6511], ["S", "2a", 0.3231, 0.7619, 0.8228], ["O", "2a", 0.0593, 0.2676, 0.7523], ["O", "2a", 0.2156, 0.6151, 0.8896], ["O", "2a", 0.2201, 0.9144, 0.8791], ["O", "2a", 0.2632, 0.4164, 0.5261], ["O", "2a", 0.4067, 0.2599, 0.1705], ["O", "2a", 0.488, 0.7646, 0.2457], ["F", "2a", 0.2396, 0.7582, 0.6177], ["F", "2a", 0.2587, 0.1233, 0.5315]], "relaxed_in": "r²SCAN", "starting_structure": "a calculated one from the Materials Project"}, "values": {"host_band_gap_eV": 4.39, "stable_charges": [0, -1], "further_charges_may_be_stable": true, "transition_levels": [{"charges": "0/-1", "above_valence_band_eV": 2.14, "below_conduction_band_eV": 2.25, "kind": "hole localised at the defect"}], "formation_energy_with_fermi_level_at_valence_band_top_eV": {"0": 0.47, "-1": 2.61}, "formation_energy_with_fermi_level_in_mid_gap_eV": 0.42, "growth_for_these_energies": {"favours_the_defect": "most", "chemical_potentials_from_elements_at_0_K_eV": {"F": -1.92}, "in_equilibrium_with": ["O₂ gas at 1000 K and 1 bar", "solid SO₂F₂ from the Materials Project", "solid AgF from our own calculations"]}, "opposite_growth": {"chemical_potentials_from_elements_at_0_K_eV": {"F": -2.62}, "in_equilibrium_with": ["solid AgS₂ (structure by analogy)", "solid Ag₃SO₄ from our own calculations", "solid Ag₂S₂O₇ from the Materials Project"], "adds_to_formation_energy_eV": 0.7}, "unpaired_electrons": {"0": 1, "-1": 0}, "capture_of_a_carrier": {"charge_before": 0, "captures": "electron", "zero_phonon_line_eV": 2.25, "relaxation_energy_eV": 1.33, "mean_phonon_energy_meV": 57, "huang_rhys_factor": null, "classical_barrier_to_nonradiative_capture_eV": 0.16, "emission_peak_if_radiative_eV": 0.92, "emission_width_at_300_K_eV": 0.72}}, "ground_state": {"method": "r²SCAN", "program": "our DFT code", "energy_above_hull_meV_per_atom": 0, "magnetic_order": "none"}, "notes_on_the_results": {"notes": ["Aligned by the mean electrostatic potential, HSE06's valence-band top lies 0.96 eV below r²SCAN's, and its conduction-band bottom 0.57 eV above r²SCAN's, whose gap is 2.86 eV with the supercell's settings. Unless it is said below, a deep level stays put while those edges move, so its depth changes by that edge's shift.", "At the level (0/−1) the hole is localised on a single Ag (one with 1 F and 5 O neighbours). Its energy is taken from the orbital that it empties, in the distorted cell with that orbital filled, since r²SCAN would spread it out, and moves with the valence-band top from r²SCAN to HSE06. It isn't known whether the defect can turn positive, since no starting structure put a second hole into the first one's distortion.", "At a charge of −1, it has 3 Ag at 2.20 to 2.38 Å and 2 O at 2.63 to 2.66 Å, and 2 O atoms have moved 0.7 to 1.0 Å away from it. At a charge of 0 the defect has the localised hole. 74% of its orbital is on one Ag, with 11% on one F nearby. The Ag's bond to F, of 2.38 Å, shortens by 0.34 Å, and its 5 bonds to O, of 2.41 to 2.54 Å, change by between −0.23 and +0.25 Å. The Ag moves 0.44 Å relative to those neighbours.", "From its element at 0 K, whatever else that would form, it costs 1.92 eV less.", "At a charge of 0 the defect can capture an electron from the conduction-band bottom, which frees 2.25 eV. The atoms then move, by 9.0 amu^½ Å in mass-weighted distance, and give 1.33 eV to phonons, so the emission peaks at 0.92 eV. Of that relaxation, 0.37 eV is the correction for the cell's size, mostly for the ions' polarisation beyond it. The motion and its forces are only those within the cell. By the forces that set off that motion, the phonons' mean energy is 57 meV, and so the Huang–Rhys factor is 23. That makes the band 0.65 eV wide at half its height in the cold, and 0.72 eV at 300 K. The two states' parabolas cross 0.16 eV up, which is the classical barrier to capture without light. Any error in HSE06's gap passes into these energies. Stiff modes rule the phonons' mean energy, and far softer ones the atoms' motion, so that Huang–Rhys factor can't be trusted. The electron is taken from its band's edge, though by this method it first traps itself in this crystal, by 0.28 eV, which would lower the zero-phonon line by as much. In our tests in GaN, this method's emission peaks were 0.15 to 0.9 eV too low.", "At a charge of +1 at least one starting structure didn't settle, or rearranged the whole cell, and is left out.", "By this method a hole also traps itself in the perfect crystal, by 1.04 eV, so no more than the rest of its depth binds it to the defect.", "F₂ and O₂ are taken as no richer than at 1000 K and 1 bar, and all else is at 0 K. With the Fermi level less than 1.78 eV below the conduction-band bottom its energy is below zero, so it would form until it had pushed the Fermi level back."]}, "run_times": {"this_property": ["Our DFT code, r²SCAN single point (24 atoms, 36 k-points): 24 s on 4 vCPUs (Intel Xeon 6975P-C).", "Our DFT code, HSE06 single point with band energies (24 atoms, 36 k-points, bands at 1 k-point): 2.5 min on 16 vCPUs (AMD EPYC).", "Our DFT code, r²SCAN single point with band energies (24 atoms, 60 k-points, bands at 4 k-points): 18 s on 4 vCPUs (AMD EPYC 9R45).", "Our DFT code, r²SCAN DFPT Γ-point phonons, permittivity and Born charges with their ground state (24 atoms, 36 k-points, further k-points of its own for the field's response): 7 s on one H100 GPU.", "pydefect, finite-size charge corrections, 19 runs: 2 to 5 s each on 4 vCPUs, summing to 54 s.", "Its runs, timed or not, include those on the perfect crystal, and any on an element, but not those behind its hull of competing phases."]}}